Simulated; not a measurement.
{"formula": "NdAuSb", "space_group": "P6_3/mmc", "property": "surface energy and work function", "of": {"face": "(1 0 -1 0)", "termination": "AuSb, with 2 Nd at 1.33 Å beneath it as cut"}, "method": {"name": "r²SCAN on a slab", "program": "our DFT code", "known_error": "In our r²SCAN tests, work functions were 0.2 eV too low on average and up to 0.7 (37 faces of 16 crystals), and five elements' mean surface energies within 21% of measurement; compounds' are untested."}, "notes": ["The surface stress is rough: in our test on one face of a metal, it went from 0.8 to 1.9 N/m with the mesh and the thickness.", "The slab is bare and stoichiometric. A learned potential (PET-OMat) chose its cut and starting positions, from which r²SCAN relaxed it. A reconstruction may have been missed, and no other thickness was tried.", "The values leave out spin–orbit coupling.", "The remaining notes are on the crystal's structure and ground state.", "Nd is calculated as trivalent, with its 4f electrons held in the core, so their moment and levels are left out. Its PAW file is pslibrary's, regenerated with an added f projector that was set by agreement with VASP.", "The ground state's values with spin–orbit coupling are our DFT code's without it, plus the changes that VASP finds in r²SCAN, since our DFT code can't add it with our PAW files that hold 4f electrons in the core."], "caution": "Some of these results are doubtful; see the notes after them.", "values": {"surface_energy_J_per_m2": 0.97, "work_function_eV": 4.58, "tensile_surface_stress_averaged_over_directions_N_per_m": 1.1, "outer_atoms_move_out_from_slab_middle_A": {"Au": {"least": -0.32, "greatest": 0.92}, "Sb": -0.13}}, "structure": {"cell": {"a": 4.621, "c": 16.819}, "sites": [["Nd", "2a", 0, 0, 0], ["Nd", "2b", 0, 0, 0.25], ["Au", "4f", "1/3", "2/3", 0.1618], ["Sb", "4f", "1/3", "2/3", 0.6103]], "relaxed_in": "r²SCAN", "starting_structure": "a measured one from the Crystallography Open Database", "slab": {"atoms": 72, "thickness_A": 12.0, "surface_cell": {"a": 9.24, "b": 17.44, "gamma": 74.6}}}, "ground_state": {"method": "r²SCAN", "program": "our DFT code", "energy_above_hull_meV_per_atom": 2, "magnetic_order_without_4f_moments": "none"}, "notes_on_the_results": {"notes": ["Relaxing forms new Au–Au bonds of 2.75 Å, and doubles the face's cell.", "It moves Au atoms by up to 2.4 Å, so the values are of a face that has rearranged, and may no longer end as it was cut.", "The cut breaks 10.3 Au–Sb (2.81 Å), 10.3 Nd–Sb (3.25 to 3.56 Å) and 7.7 Nd–Au (3.05 to 3.81 Å) bonds per nm², for the two new faces together.", "Another cut of this face gives 1.12 J/m².", "The remaining notes are on the crystal's structure and ground state.", "The ground state's bands, in r²SCAN, touch or overlap only slightly, and that functional can close a real gap."]}, "run_times": {"this_property": ["The learned potential PET-OMat, first guess at the structure, which DFT may not use (12 atoms): 11 s on 4 vCPUs (AMD EPYC).", "The learned potential PET-OMat, screening and relaxations of candidate slabs, 3 runs (at most 112 atoms): from 38 s (1 face) to 5.5 min (14 faces) on 16 vCPUs, summing to 8.2 min.", "Our DFT code, r²SCAN relaxation in a fixed cell, 6 runs (cell with vacuum): from 19 s (12 atoms, 64 k-points, 6 steps) to 3.9 min (72 atoms, 12 k-points, 6 steps) on 16 vCPUs (AMD EPYC), summing to 12 min.", "Our DFT code, r²SCAN single point, 9 runs: from 46 s (12 atoms, 816 k-points) to 3.2 min (72 atoms, 24 k-points, cell with vacuum) on 16 vCPUs (AMD EPYC), summing to 15 min.", "Our DFT code, r²SCAN single point, 2 runs (12 atoms): 46 s (576 k-points) and 64 s (144 k-points, cell with vacuum) on 4 vCPUs (AMD EPYC).", "Together these used 9.5 vCPU-hours.", "These runs were for 6 cuts of its faces together."]}}